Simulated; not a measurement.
{"formula": "Ag2IrO4", "space_group": "C2/m", "property": "magnetic ordering temperature, exchange couplings and magnons", "method": {"name": "r²SCAN linear response, with a classical Monte Carlo", "program": "The DFT code and UppASD 6.0.2"}, "notes": ["These values belong to the calculated collinear order, which may well not be the real one, and another order would have others.", "The spins are turned slightly, with all the electrons free to relax, and the energy is mapped on E = −Σ J e·e over pairs of unit vectors, so a positive J favours parallel spins.", "The model leaves out anisotropy, which can hold a collinear order against a small gain.", "The Curie–Weiss temperature is much rougher than an ordering temperature, and can have the wrong sign where couplings compete.", "A coupling's neighbours are the number of such pairs that an atom of its first site has, on average.", "An element's sites are numbered as they come in the structure.", "The values leave out spin–orbit coupling.", "The remaining notes are on the crystal's structure and ground state.", "Without a U, r²SCAN can turn an insulating oxide or halide with moments into a metal.", "The magnetic orders were compared without spin–orbit coupling, which is strong on Ir, and can change which is lowest.", "r²SCAN can give a metal moments that are too large, or that the real one lacks, and can choose the wrong order."], "caution": "Some of these results are doubtful; see the notes after them.", "structure": {"cell": {"a": 12.238, "b": 3.099, "c": 5.064, "beta": 111.99}, "sites": [["Ag", "4i", 0.3052, 0, 0.3399], ["Ir", "2a", 0, 0, 0], ["O", "4i", 0.1463, 0, 0.9676], ["O", "4i", 0.4504, 0, 0.7359]], "relaxed_in": "r²SCAN", "starting_structure": "a calculated one from the Alexandria database"}, "values": {"curie_temperature_K": null, "mean_field_temperature_K": null, "curie_weiss_temperature_K": 59, "model_keeps_the_order": false, "magnon_bandwidth_meV": null, "mean_spins_with_what_they_induce_μB": {"Ir": 0.83}, "chief_couplings": [{"pair": "Ir–Ir", "distance_Å": 3.1, "neighbours": 2, "J_meV": 3.09}, {"pair": "Ir–Ir", "distance_Å": 5.94, "neighbours": 4, "J_meV": 1.49}, {"pair": "Ir–Ir", "distance_Å": 6.2, "neighbours": 2, "J_meV": 0.46}, {"pair": "Ir–Ir", "distance_Å": 6.31, "neighbours": 4, "J_meV": 2.68}, {"pair": "Ir–Ir", "distance_Å": 6.5, "neighbours": 4, "J_meV": -0.87}, {"pair": "Ir–Ir", "distance_Å": 7.68, "neighbours": 4, "J_meV": -0.64}, {"pair": "Ir–Ir", "distance_Å": 9.3, "neighbours": 2, "J_meV": 0.61}]}, "ground_state": {"method": "r²SCAN", "program": "dft", "energy_above_hull_meV_per_atom": 2, "magnetic_order": "ferromagnetic", "kind_of_order_is_decided_in_this_method": false}, "notes_on_the_results": {"notes": ["An oxide or a halide without a gap is often a false metal, whose couplings can be far from the real crystal's.", "In this calculation it is a metal. The moment on O1 (0.12 μB) counts as induced, and not as a spin. Induced moments are by Hirshfeld's partitioning.", "All of one atom's couplings add up to: Ir +15.2 meV. The model fades them out between 12 and 24 Å, and each sum is of the faded ones, though the chief couplings are given whole.", "Cooled in UppASD, the model ends in a spiral with a period of about 20 Å, 3.5 meV per spin below this order. That gain is 31.2% of the cooled state's energy. In that state the Ir–Ir pairs at 6.31 Å that are parallel in this order have a mean cosine of +0.31, and the Ir–Ir pairs at 6.50 Å that are parallel in this order have a mean cosine of −0.37.", "In a classical Monte Carlo (UppASD) the cooled state orders at 66 K, against 83 K in mean field. Since that state isn't the collinear order that was calculated, neither of its temperatures is given as a value. Couplings from small turns may not hold so far from the calculated order, so they suggest only that turning some spins would lower it. Moments this small change their size as they turn, which the model leaves out, so the temperatures may be wrong by a factor of two or more.", "The response is on a k-mesh of 1,080 points, with a smearing of 0.1 eV.", "A metal's distant couplings converge slowly. In our test on 142 metals of up to 16 atoms, by the force theorem, a k-mesh 1.5 times as fine, with the couplings faded out by 36 Å, changed the mean-field temperature by a median 1%. It changed those stiffnesses and magnon speeds that we would give as values by a median 3%, and one in ten by over 14%, and it reversed the order's stability against small turns in 9 of the metals.", "The remaining notes are on the crystal's structure and ground state.", "The magnetic order is undecided, since the lowest states are too close to rank with confidence."]}, "run_times": {"this_property": ["r²SCAN single point (7 atoms, 200 k-points, spin-polarised, light settings): 13 s on 4 vCPUs (AMD EPYC).", "r²SCAN single point with exchange couplings (7 atoms, 1,080 k-points, spin-polarised): 10 min on 8 vCPUs (Intel Xeon).", "UppASD, classical Heisenberg Monte Carlo temperature scan with the model's ground state (1 spin and 319 couplings per cell, supercells of some thousands of spins): 9.6 min on 2 vCPUs (AMD EPYC).", "Together these used 1.7 vCPU-hours."]}}